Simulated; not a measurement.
{"formula": "Na3RhCl6", "space_group": "P-31c", "property": "Seebeck coefficient against doping and temperature", "of": {"carriers": "holes"}, "method": {"name": "Boltzmann equation at a constant relaxation time, on r²SCAN's bands with spin–orbit coupling", "program": "The DFT code and BoltzTraP2 26.3.1", "known_error": "In our only tests with gaps over 1 eV in r²SCAN, on three oxides and TiCoSb, whose gaps reach 2.2 eV, it fell short of all 14 measured coefficients, typically by a third. Our checks add no k-points between the lines that a note describes, so a value can occasionally be off by several times what they show, above all where many bands cross near an edge, as in a supercell."}, "notes": ["Each mass is that of one parabolic band with as many holes and the same conductivity or Seebeck coefficient.", "The values without an axis are for grains of all orientations side by side.", "While one sign of carrier conducts, the coefficient depends on how the relaxation time changes with energy, and not on its length. The second set of values has scattering in proportion to the density of states, which in doped crystals missed measurements by more, nearly always falling short, and sometimes had the wrong sign.", "Doping only moves the Fermi level in the static crystal's bands, which is crude at 10²¹ per cm³. Phonon drag and polarons are left out, and whether the crystal can be so doped or so heated isn't calculated.", "The remaining notes are on the crystal's structure and ground state.", "In our tests on compounds of Rh, Ir, Pd, Pt or Au with oxygen or a halogen, the gap in r²SCAN was typically 30 to 50% narrower than HSE06's, which may itself be too wide."], "caution": "Some of these results are doubtful; see the notes after them.", "structure": {"cell": {"a": 6.807, "c": 11.957}, "sites": [["Na", "2a", 0, 0, 0.25], ["Na", "4f", "1/3", "2/3", 0.5414], ["Rh", "2c", "1/3", "2/3", 0.25], ["Cl", "12i", 0.0573, 0.3801, 0.1343]], "relaxed_in": "r²SCAN", "starting_structure": "a calculated one from the Open Quantum Materials Database"}, "values": {"net_doping_per_cm3": [1e+18, 1e+19, 1e+20, 1e+21], "seebeck_coefficient_microvolt_per_K": {"300 K": [776, 577, 378, 174], "600 K": [804, 606, 407, 205], "900 K": [832, 634, 436, 236]}, "seebeck_coefficient_with_scattering_by_density_of_states_microvolt_per_K": {"300 K": [802, 603, 405, 205], "600 K": [832, 634, 435, 234], "900 K": [853, 655, 456, 256]}, "seebeck_coefficient_by_axis_microvolt_per_K": {"a": {"300 K": [781, 583, 384, 180], "600 K": [803, 605, 406, 202], "900 K": [828, 630, 431, 231]}, "c": {"300 K": [765, 566, 368, 163], "600 K": [806, 608, 409, 210], "900 K": [841, 643, 444, 247]}}, "conductivity_over_relaxation_time_1e18_per_ohm_m_s": {"300 K": [0.0014, 0.014, 0.14, 1.3], "600 K": [0.00087, 0.0087, 0.087, 0.8], "900 K": [0.00066, 0.0066, 0.066, 0.62]}, "conductivity_over_relaxation_time_by_axis_1e18_per_ohm_m_s": {"a": {"300 K": [0.0014, 0.014, 0.14, 1.3], "600 K": [0.00089, 0.0089, 0.088, 0.81], "900 K": [0.00066, 0.0066, 0.065, 0.61]}, "c": {"300 K": [0.0014, 0.014, 0.14, 1.2], "600 K": [0.00085, 0.0085, 0.084, 0.77], "900 K": [0.00066, 0.0066, 0.066, 0.62]}}, "fermi_level_below_the_valence_band_top_eV": {"300 K": [-0.2, -0.14, -0.08, -0.02], "600 K": [-0.43, -0.31, -0.19, -0.07], "900 K": [-0.67, -0.49, -0.31, -0.12]}, "conductivity_mass_in_electron_masses": {"300 K": [20, 20, 20, 22], "600 K": [32, 32, 33, 35], "900 K": [43, 43, 43, 46]}, "seebeck_mass_in_electron_masses": {"300 K": [8.9, 8.9, 8.8, 7.6], "600 K": [5.5, 5.5, 5.5, 5.0], "900 K": [4.6, 4.6, 4.6, 4.4]}, "highest_power_factor_over_relaxation_time_1e10_W_per_m_K2_s": {"300 K": 3.9, "600 K": 3.3, "900 K": 3.4}, "doping_at_that_power_factor_per_cm3": {"300 K": 7e+20, "600 K": 1e+21, "900 K": 1e+21}, "seebeck_coefficient_at_that_power_factor_microvolt_per_K": {"300 K": 202, "600 K": 205, "900 K": 236}, "gap_of_these_bands_eV": 2.19}, "ground_state": {"method": "r²SCAN", "program": "dft", "energy_above_hull_meV_per_atom": 11, "magnetic_order": "none"}, "notes_on_the_results": {"notes": ["The holes are so heavy that they may hop rather than move in bands, which the calculation assumes.", "The bands have a gap of 2.19 eV, against a gap of 2.23 eV without spin–orbit coupling.", "Within 0.3 eV of their top, the valence bands have maxima at M (one valley), at L (3 valleys, 0.02 eV lower), at M (one valley, 0.17 eV lower) and at a point near k = (0.33, 0.33, 0.17) (2 valleys, shared by 2 bands, 0.26 eV lower). Here k is in the reciprocal axes of the conventional cell. Valleys with a barrier of under 15 meV between them count as one. Where two bands cross, the interpolation can make the crossing look like a valley.", "The sums count the calculated bands' states within 1.2 eV of the band edges, with BoltzTraP2's limit on the Fermi function's argument (fd._FD_XMAX) set to 60. For the second set, our script finds the mean squared velocity at each energy in bins of 0.005 meV, on up to eight randomly shifted k-meshes.", "BoltzTraP2 interpolated the bands from 187 k-points that symmetry leaves distinct, and misses further points near the edges by about 1 meV. The crystal's lattice planes lie up to 12.0 Å apart, so each k-point near a band edge was put on a line of 16 across the zone, at right angles to those planes. As a check, the sums were repeated with lines of half as many, and with a Fourier series that is smoother from one line to the next, each time with other random shifts. That changes the given tables of Seebeck coefficients and conductivities by 4% or less, with a coefficient's size taken as at least 86 μV/K and at most 500.", "The highest power factor is sought among the dopings of 10¹⁷ to 10²¹ per cm³ that give the coefficient the carriers' own sign, and leave the Fermi level within 0.5 eV of the gap. At 600 and 900 K it is still rising at one of those limits."]}, "run_times": {"this_property": ["r²SCAN+SOC single point with band energies, 2 runs (20 atoms, 32 k-points): 33 s (bands at 18 k-points) and 41 s (bands at 39 k-points) on 16 vCPUs (Intel Xeon).", "r²SCAN+SOC single point with band energies (20 atoms, 32 k-points, bands at 164 k-points): 5.9 min on 16 vCPUs (Intel Xeon).", "BoltzTraP2, band interpolation and Boltzmann transport, 3 runs (20 atoms, 12 bands): from 12 s (95 irreducible k-points) to 15 s (187 irreducible k-points) on 4 vCPUs (AMD EPYC), summing to 40 s.", "BoltzTraP2, band interpolation and search for valleys (20 atoms, 12 bands, 29 irreducible k-points): 2 s on 4 vCPUs (Intel Xeon).", "Together these used 2.0 vCPU-hours."]}}